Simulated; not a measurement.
{"formula": "AuAlTe", "space_group": "C2/m", "property": "relaxed structure and formation energy", "method": {"name": "r²SCAN+rVV10", "program": "dft", "known_error": "On layered crystals in our tests, it missed measured formation enthalpies by 0.08 eV per atom and volumes by 1.9% on average. Its competing phases and elements may have used one too. Put on one zero, their energies agreed within 0.13 meV per atom in nine of ten, but about one magnetic run in fifty ended in another state."}, "notes": ["A learned potential took the relaxation's first steps, and DFT finished it. No distortion of lower symmetry was looked for, except any that an order of spins or orbitals brings, so the crystal may be unstable against one.", "The values with spin–orbit coupling rest on a further run, with no atom moved. All the others leave it out.", "The hull is built from a list of measured and predicted phases of these elements, in the same method. Most of those were relaxed by a learned potential and then loosely by DFT, which in a few left the potential's cell as it was.", "In our tests the cohesive energies of 22 transition metals missed by 0.4 eV per atom on average, and a compound carries its elements' errors in proportion.", "The states at the Fermi level are averaged over about 0.1 eV.", "The formation energy is relative to fcc Au, fcc Al and trigonal Te.", "Our list of phases has no other structure of this formula, so none was compared."], "structure": {"cell": {"a": 11.19, "b": 4.342, "c": 6.72, "beta": 116.63}, "sites": [["Au", "4i", 0.071, 0, 0.3308], ["Al", "4i", 0.3225, 0, 0.4783], ["Te", "4i", 0.3934, 0, 0.15]], "relaxed_in": "r²SCAN+rVV10", "before_relaxation": {"source": "a calculated one from the Alexandria database", "space_group": "C2/m", "cell": {"a": 10.811, "b": 4.364, "c": 7.749, "beta": 112.32}, "sites": [["Au", "4i", 0.0725, 0, 0.3538], ["Al", "4i", 0.327, 0, 0.4802], ["Te", "4i", 0.4001, 0, 0.1867]]}}, "values": {"formation_energy_eV_per_atom": -0.342, "energy_above_hull_meV_per_atom": 59, "cohesive_energy_eV_per_atom": 3.7, "band_gap_eV": 0.0, "states_at_fermi_level_per_eV_per_atom": 0.08, "unenhanced_sommerfeld_coefficient_mJ_per_K2_per_mol_of_atoms": 0.2, "density_g_per_cm3": 8.0, "volume_Å3_per_atom": 24.32, "magnetic_order": "none", "formation_energy_with_spin_orbit_eV_per_atom": -0.347, "band_gap_with_spin_orbit_eV": 0.0, "states_at_fermi_level_with_spin_orbit_per_eV_per_atom": 0.09, "dimensions_of_bonding": 2, "is_polar": false, "nearest_neighbours_Å": {"Au–Al": 2.53, "Al–Te": 2.66}, "neighbours": {"Au": "3 Al at 2.53 Å and 2 Te at 2.82 Å", "Al": "3 Au at 2.53 Å, 2 Te at 2.66 and 3.04 Å and 2 Al at 2.80 Å", "Te": "2 Al at 2.66 and 3.04 Å and 2 Au at 2.82 Å"}, "shortest_distances_of_other_pairs_Å": {"Au–Au": 3.31}, "lowest_mixture_of_other_formulas": [{"formula": "Al2Te3", "space_group": "P2_1/c", "share_of_atoms": 0.556, "formation_energy_eV_per_atom": -0.526, "structure_is_from": "the Materials Project"}, {"formula": "Au8Al3", "space_group": "R-3c", "share_of_atoms": 0.407, "formation_energy_eV_per_atom": -0.266, "structure_is_from": "the Materials Project"}, {"formula": "Au", "share_of_atoms": 0.037}], "energy_above_that_mixture_meV_per_atom": 59}, "notes_on_the_results": {"notes": ["The strongest bonds, judged by their lengths, form layers, and the shortest contact between those is Te–Te at 3.64 Å.", "No lower state came from starting with parallel spins.", "It has no gap, as the valence and conduction bands overlap, by at least 0.45 eV.", "With spin–orbit coupling it has no gap, as the valence and conduction bands overlap by at least 0.53 eV. Without it there is none, as they overlap by at least 0.45 eV. The two overlaps come from different k-points, so a change in them needn't all be the coupling's."]}, "run_times": {"relaxation_and_ground_state": ["The learned potential PET-MAD, first guess at the structure, which DFT may not use (6 atoms): 17 s on 4 vCPUs (AMD EPYC).", "r²SCAN+rVV10 single point, 2 runs (6 atoms): 12 s (72 k-points, spin-polarised) and 13 s (240 k-points, light settings) on 4 vCPUs (AMD EPYC).", "r²SCAN+rVV10 single point, 2 runs (6 atoms, 240 k-points, spin-polarised, light settings): 8 to 9 s each on 16 vCPUs (AMD EPYC).", "r²SCAN+rVV10 relaxation, 3 runs (6 atoms): from 15 s (240 k-points, 9 steps) to 18 s (576 k-points, 7 steps) on 16 vCPUs (AMD EPYC), summing to 49 s.", "r²SCAN+rVV10 single point with band energies, 3 runs (6 atoms, 360 k-points): from 8 s (bands at 50 k-points) to 30 s (bands at 1,447 k-points) on 16 vCPUs (AMD EPYC), summing to 57 s.", "r²SCAN+rVV10 single point with band energies (6 atoms, 360 k-points, bands at 10 k-points): 18 s on 4 vCPUs (AMD EPYC).", "r²SCAN+rVV10 single point with density of states (6 atoms, 135 k-points, 1,080-point k-mesh for the density of states): 9 s on 16 vCPUs (AMD EPYC).", "r²SCAN+rVV10+SOC single point with density of states (6 atoms, 135 k-points, 1,080-point k-mesh for the density of states): 21 s on 16 vCPUs (AMD EPYC).", "r²SCAN+rVV10+SOC single point with band energies (6 atoms, 135 k-points, bands at 13 k-points): 10 s on 16 vCPUs (AMD EPYC).", "Together these used 47 vCPU-minutes."]}}